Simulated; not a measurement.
{"formula": "KTlTcBr6", "space_group": "P-31c", "property": "band gap", "method": {"name": "HSE06, without phonons or spin–orbit coupling", "program": "dft", "known_error": "In our one test on a magnet of a 4d or 5d metal HSE06's gap was about 2 eV wider than the measured one, and in 44 magnetic insulators of 3d metals it missed by 0.7 eV on average."}, "notes": ["HSE06's band edges were sought on its k-mesh, at points where the ground state's bands lie at or near their edges, and where its own levels pointed to a narrower gap. So a place that symmetry doesn't fix is usually taken from those bands, and is only rough.", "Spin–orbit coupling, which is left out, may change this gap.", "Coordinates of k are in the reciprocal axes of the conventional cell.", "The remaining notes are on the crystal's structure and ground state.", "r²SCAN+rVV10 can choose the wrong magnetic order, or give one to a crystal that really has none."], "values": {"band_gap_eV": 2.21, "gap_type": "indirect", "valence_top_at": "Γ", "conduction_bottom_at": "near k = (0, 0, 0.36)", "least_direct_gap_eV": 2.28, "least_direct_gap_at": "Γ", "band_gap_with_spin_orbit_eV": null}, "structure": {"cell": {"a": 7.76, "c": 11.879}, "sites": [["K", "2c", "1/3", "2/3", 0.25], ["Tl", "2b", 0, 0, 0], ["Tc", "2d", "2/3", "1/3", 0.25], ["Br", "12i", 0.0692, 0.4019, 0.6266]], "relaxed_in": "r²SCAN+rVV10", "starting_structure": "a calculated one from the Alexandria database"}, "ground_state": {"method": "r²SCAN+rVV10", "program": "dft", "energy_above_hull_meV_per_atom": 90, "band_gap_eV": 1.56, "band_gap_with_spin_orbit_eV": 1.51, "magnetic_order": "antiferromagnetic"}, "notes_on_the_results": {"notes": ["At their nearest, the two edges' k-points lie 0.19 Å⁻¹ apart.", "HSE06 with spin–orbit coupling isn't set up here for magnets. The change that the coupling makes in r²SCAN+rVV10 would leave a gap of 2.15 eV, but what it does to this partly filled shell there needn't hold in HSE06."]}, "run_times": {"this_property": ["HSE06 single point with band energies (18 atoms, 18 k-points, bands at 5 k-points, spin-polarised): 3.8 min on 16 vCPUs (Intel Xeon)."]}}